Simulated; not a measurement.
{"formula": "La2MgPd2", "space_group": "P4/mbm", "property": "electric field gradients and quadrupole couplings", "method": {"name": "r²SCAN", "program": "our DFT code", "known_error": "In our tests on 74 crystals, 83 quadrupole couplings of various elements lay typically 10% from the measured ones, and within 25% four times in five, though small ones can be far off."}, "notes": ["The gradients are for atoms at rest. Vzz is the tensor's principal value of largest size. A coupling is the size of eQVzz/h, for the isotope's tabulated quadrupole moment Q (Stone, IAEA, INDC(NDS)-0833, 2021).", "The gradient at Pd is what is left of large parts that cancel. In our repeats of gradients over 0.3 × 10²¹ V/m² that passed our other checks, our DFT code's and VASP's sizes differed by over a quarter at 3 of 36 sites of Pd and 12 of 55 of Pt."], "caution": "Some of these results are doubtful; see the notes after them.", "values": {"sites": {"La": {"Vzz_1e21_V_per_m2": -3.88, "asymmetry": 0.08, "Vzz_axis": "along c", "isotope": "139La", "quadrupole_coupling_size_MHz": 19.3, "highest_NQR_line_MHz": 4.14}, "Mg": {"Vzz_1e21_V_per_m2": 0.55, "asymmetry": 0.0, "isotope": "25Mg", "quadrupole_coupling_size_MHz": 2.67, "highest_NQR_line_MHz": 0.801}, "Pd": {"Vzz_1e21_V_per_m2": 8.23, "asymmetry": 0.72, "isotope": "105Pd", "quadrupole_coupling_size_MHz": 131, "highest_NQR_line_MHz": 36.4}}}, "structure": {"cell": {"a": 7.88, "c": 4.035}, "sites": [["La", "4g", 0.172, 0.672, 0], ["Mg", "2b", 0, 0, 0.5], ["Pd", "4h", 0.3692, 0.8692, 0.5]], "relaxed_in": "r²SCAN", "starting_structure": "a calculated one from the Open Quantum Materials Database"}, "ground_state": {"method": "r²SCAN", "program": "our DFT code", "energy_above_hull_meV_per_atom": 0, "magnetic_order": "none"}, "notes_on_the_results": {"notes": ["At Mg and Pd, a coarser mesh of k-points may change the gradient by up to a quarter, or by 0.04 × 10²¹ V/m² where it is small."]}, "run_times": {"this_property": ["Our DFT code, r²SCAN single point with electric field gradients (10 atoms, 1,620 k-points): 24 s on 16 vCPUs (AMD EPYC).", "Our DFT code, r²SCAN single point with electric field gradients (10 atoms, 704 k-points): 50 s on 4 vCPUs (Intel Xeon).", "Together these used 9.7 vCPU-minutes."]}}